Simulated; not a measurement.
{"formula": "EuYbSi4N7", "space_group": "P6_3mc", "property": "magnetic ordering temperature, exchange couplings and magnons", "method": {"name": "r²SCAN+U (U = 5.4 eV on Eu) linear response, with a classical Monte Carlo", "program": "The DFT code and UppASD 6.0.2", "known_error": "In our tests on seven compounds of Eu that r²SCAN makes ferromagnetic metals, its model ordered at 0.6 to 4.4 times the measured temperature, and found a lower order than ferromagnetism in the six that are really antiferromagnets."}, "notes": ["The spins are turned slightly, with all the electrons free to relax, and the energy is mapped on E = −Σ J e·e over pairs of unit vectors, so a positive J favours parallel spins.", "The response is on a k-mesh of 375 points, with 272 empty bands and a smearing of 0.1 eV.", "The Curie–Weiss temperature is much rougher than an ordering temperature, and can have the wrong sign where couplings compete.", "The remaining notes are on the crystal's structure and ground state.", "r²SCAN can make the volume of a compound of divalent Eu 5% too small. r²SCAN binds trivalent Yb too weakly, by about 0.6 eV for each Yb atom beyond its usual error, and divalent YbCl₂ by 0.4, in our tests against measurement. It also puts Yb's filled 4f levels too high, which narrows the gap of a compound of divalent Yb or closes it.", "r²SCAN can give a metal moments that are too large, or that the real one lacks, and can choose the wrong order."], "caution": "Some of these results are doubtful; see the notes after them.", "values": {"neel_temperature_K": null}, "structure": {"cell": {"a": 5.978, "c": 9.774}, "sites": [["Eu", "2b", "1/3", "2/3", 0], ["Yb", "2b", "1/3", "2/3", 0.3654], ["Si", "2a", 0, 0, 0.44], ["Si", "6c", 0.1735, 0.8265, 0.6742], ["N", "2a", 0, 0, 0.2497], ["N", "6c", 0.1534, 0.8466, 0.5008], ["N", "6c", 0.4897, 0.5103, 0.7257]], "relaxed_in": "r²SCAN", "starting_structure": "a measured one from the Crystallography Open Database"}, "ground_state": {"method": "r²SCAN", "program": "dft", "energy_above_hull_meV_per_atom": 0, "magnetic_order": "antiferromagnetic", "kind_of_order_is_decided_in_this_method": false}, "notes_on_the_results": {"notes": ["Because of the f moments of Yb, none of the figures below is given as a value.", "In this calculation it is an insulator. That is judged on a k-mesh, between whose points so narrow a gap may close. Its spins are Eu 5.14 μB, with what they induce around them. The moment on Yb (0.90 μB) counts as induced, and not as a spin. Spin–orbit coupling is left out, and the functional describes the f moments of Yb badly, so what follows may be far from the truth.", "The chief couplings in meV, each with the first atom's number of such neighbours and how their spins lie: Eu–Eu +1.01 (6 at 5.98 Å, parallel), +0.46 (6 at 5.98 Å, opposed), +0.17 (1 at 8.46 Å, opposed), +0.13 (3 at 8.46 Å, opposed), +0.08 (2 at 8.46 Å, opposed), −0.03 to +0.21 (18 at 10.36 Å, 67% opposed).", "All of one atom's couplings add up to: Eu +2.91 meV. In such a sum each counts as positive where it favours this order. The model fades them out between 7 and 14 Å, and each sum is of the faded ones, though the chief couplings are given whole. Pairs that the crystal's symmetry relates have different couplings in this order, which no Heisenberg model on a rigid lattice would give. One cause may be that the order strains the cell, so that the pairs' lengths differ from those listed by up to 0.02 Å. The couplings are therefore averaged, and then add up to: Eu +2.91 meV. In the model, parallel spins lie 3.5 meV per spin below this order, with the structure held.", "Cooled in UppASD, the model ends in another collinear order, 3.5 meV per spin below this order. That gain is 70.8% of the cooled state's energy. In that state the Eu–Eu pairs at 5.98 Å that are opposed in this order have a mean cosine of +1.00, and the Eu–Eu pairs at 8.46 Å that are opposed in this order have a mean cosine of +1.00. That is for the averaged couplings. With those that were calculated, a small turn lowers this order's energy markedly, so a canted state or another order may lie lower.", "In a classical Monte Carlo (UppASD) the cooled state orders at 31 K, against 39 K in mean field. That state isn't the collinear order that was calculated. Couplings from small turns may not hold so far from the calculated order, so they suggest only that turning some spins would lower it. The Curie–Weiss temperature is +39 K.", "In our tests this response put near neighbours' couplings up to about 4 meV too far in favour of the order that it started from. With couplings as weak as these, that can decide whether the order is stable, and raise its temperature and its magnons' energies and speeds.", "The remaining notes are on the crystal's structure and ground state.", "The magnetic order is undecided, since the lowest states are too close to rank with confidence.", "Its orbitals stay ordered only under a strain of 1.5%, more than they cause, so that was kept, and its energy is a little above its minimum.", "A distortion to a lower symmetry shifts atoms by up to 0.01 Å, which is averaged out in the structure that is given.", "The ground state's Fermi level lies about 0.1 eV below a gap of about 1.8 eV, with 2 holes between them for every 26 atoms. r²SCAN puts europium's filled 4f states too high, which often closes a gap. In that functional the crystal's electrons nearly fill whole bands, so the real one may well be a semiconductor.", "A further run with spin–orbit coupling ended with markedly other moments than the ground state's, which may or may not be the coupling's doing."]}, "run_times": {"this_property": ["r²SCAN+U single point (26 atoms, 48 k-points, spin-polarised, light settings): 74 s on 16 vCPUs (AMD EPYC).", "r²SCAN+U single point with exchange couplings (26 atoms, 375 k-points, spin-polarised): 83 min on 32 vCPUs (AMD EPYC).", "UppASD, classical Heisenberg Monte Carlo temperature scan with the model's ground state (2 spins and 68 couplings per cell, supercells of some thousands of spins): 43 s on 16 vCPUs (AMD EPYC).", "Together these used 45 vCPU-hours."]}}